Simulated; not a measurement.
{"formula": "SrSn(PO4)2", "space_group": "C2/c", "property": "Raman spectrum", "method": {"name": "harmonic modes at Γ, from force constants, Born charges and Raman tensors by perturbation theory in r²SCAN, with Placzek's formula for a powder's areas at 532 nm and 300 K, off resonance", "program": "The DFT code, with our own scripts for the modes, their symmetries and their areas", "known_error": "In our tests on 40 insulators, half of 110 measured Raman lines were met within 1.4%, and nine in ten within 7%; the line of largest area was the one that is measured strongest in 8 of 10 crystals (whose spectra we took from memory), and no efficiency was set against a measured one."}, "notes": ["Strongest means of largest area. Widths aren't calculated, and a narrow line may stand taller.", "Only a few kinds of bond are examined in naming a mode's motion, so it may also stretch others.", "The values leave out spin–orbit coupling.", "The remaining notes are on the crystal's structure and ground state.", "The gap in r²SCAN is typically 20 to 30% too narrow, by our tests."], "values": {"lines_allowed_by_symmetry": 33, "strongest_line_cm-1": 365, "strongest_line_percent_of_area": 41, "strongest_line_efficiency_1e-9_per_cm_per_sr": 95, "total_efficiency_1e-9_per_cm_per_sr": 230, "lines": [{"frequency_cm-1": 73, "symmetry": "Ag", "area_percent_of_strongest": 4, "kinetic_energy_and_motion": "Sr 76%, O 22%"}, {"frequency_cm-1": 112, "symmetry": "Bg", "area_percent_of_strongest": "<1", "kinetic_energy_and_motion": "O 62%, Sr 22%, P 16%"}, {"frequency_cm-1": 125, "symmetry": "Bg", "area_percent_of_strongest": "<1", "kinetic_energy_and_motion": "Sr 80%, O 16%"}, {"frequency_cm-1": 145, "symmetry": "Bg", "area_percent_of_strongest": "<1", "kinetic_energy_and_motion": "O 79%, Sr 17%; turns PO₄ groups"}, {"frequency_cm-1": 149, "symmetry": "Bg", "area_percent_of_strongest": "<1", "kinetic_energy_and_motion": "Sr 77%, O 22%"}, {"frequency_cm-1": 152, "symmetry": "Ag", "area_percent_of_strongest": 9, "kinetic_energy_and_motion": "O 77%, Sr 16%"}, {"frequency_cm-1": 165, "symmetry": "Ag", "area_percent_of_strongest": 11, "kinetic_energy_and_motion": "O 74%, P 18%"}, {"frequency_cm-1": 189, "symmetry": "Ag", "area_percent_of_strongest": 5, "kinetic_energy_and_motion": "O 80%, P 19%; shifts PO₄ groups"}, {"frequency_cm-1": 213, "symmetry": "Ag", "area_percent_of_strongest": 3, "kinetic_energy_and_motion": "O 83%, P 17%; shifts PO₄ groups"}, {"frequency_cm-1": 215, "symmetry": "Bg", "area_percent_of_strongest": 4, "kinetic_energy_and_motion": "O 73%, P 26%; shifts PO₄ groups"}, {"frequency_cm-1": 249, "symmetry": "Ag", "area_percent_of_strongest": "<1", "kinetic_energy_and_motion": "O 87%"}, {"frequency_cm-1": 251, "symmetry": "Bg", "area_percent_of_strongest": "<1", "kinetic_energy_and_motion": "O 78%, P 21%; shifts PO₄ groups"}, {"frequency_cm-1": 283, "symmetry": "Bg", "area_percent_of_strongest": 1, "kinetic_energy_and_motion": "O 88%; turns PO₄ groups"}, {"frequency_cm-1": 315, "symmetry": "Bg", "area_percent_of_strongest": "<1", "kinetic_energy_and_motion": "O 87%"}, {"frequency_cm-1": 365, "symmetry": "Ag", "area_percent_of_strongest": 100, "kinetic_energy_and_motion": "O 83%, P 17%"}, {"frequency_cm-1": 413, "symmetry": "Bg", "area_percent_of_strongest": "<1", "kinetic_energy_and_motion": "O 96%; bends PO₄ groups"}, {"frequency_cm-1": 417, "symmetry": "Ag", "area_percent_of_strongest": 10, "kinetic_energy_and_motion": "O 99%; bends PO₄ groups"}, {"frequency_cm-1": 451, "symmetry": "Ag", "area_percent_of_strongest": 12, "kinetic_energy_and_motion": "O 95%; bends PO₄ groups"}, {"frequency_cm-1": 477, "symmetry": "Bg", "area_percent_of_strongest": 2, "kinetic_energy_and_motion": "O 99%; bends PO₄ groups"}, {"frequency_cm-1": 538, "symmetry": "Ag", "area_percent_of_strongest": 17, "kinetic_energy_and_motion": "O 70%, P 30%; bends PO₄ groups"}, {"frequency_cm-1": 550, "symmetry": "Bg", "area_percent_of_strongest": "<1", "kinetic_energy_and_motion": "O 73%, P 26%; bends PO₄ groups"}, {"frequency_cm-1": 566, "symmetry": "Ag", "area_percent_of_strongest": "<1", "kinetic_energy_and_motion": "O 70%, P 30%; bends PO₄ groups"}, {"frequency_cm-1": 571, "symmetry": "Bg", "area_percent_of_strongest": "<1", "kinetic_energy_and_motion": "O 73%, P 27%; bends PO₄ groups"}, {"frequency_cm-1": 635, "symmetry": "Bg", "area_percent_of_strongest": "<1", "kinetic_energy_and_motion": "O 69%, P 31%; bends PO₄ groups"}, {"frequency_cm-1": 660, "symmetry": "Ag", "area_percent_of_strongest": 2, "kinetic_energy_and_motion": "O 80%, P 20%; bends PO₄ groups"}, {"frequency_cm-1": 929, "symmetry": "Bg", "area_percent_of_strongest": 7, "kinetic_energy_and_motion": "O 62%, P 38%; stretches P–O antisymmetrically"}, {"frequency_cm-1": 934, "symmetry": "Ag", "area_percent_of_strongest": "<1", "kinetic_energy_and_motion": "O 60%, P 40%; stretches P–O antisymmetrically"}, {"frequency_cm-1": 966, "symmetry": "Ag", "area_percent_of_strongest": 7, "kinetic_energy_and_motion": "O 77%, P 23%; stretches P–O"}, {"frequency_cm-1": 985, "symmetry": "Bg", "area_percent_of_strongest": "<1", "kinetic_energy_and_motion": "O 97%; stretches P–O symmetrically"}, {"frequency_cm-1": 1039, "symmetry": "Ag", "area_percent_of_strongest": 13, "kinetic_energy_and_motion": "O 86%; stretches P–O"}, {"frequency_cm-1": 1142, "symmetry": "Bg", "area_percent_of_strongest": 2, "kinetic_energy_and_motion": "O 67%, P 33%; stretches P–O antisymmetrically"}, {"frequency_cm-1": 1157, "symmetry": "Bg", "area_percent_of_strongest": "<1", "kinetic_energy_and_motion": "O 59%, P 41%; stretches P–O antisymmetrically"}, {"frequency_cm-1": 1199, "symmetry": "Ag", "area_percent_of_strongest": 31, "kinetic_energy_and_motion": "O 57%, P 43%; stretches P–O antisymmetrically"}], "optical_modes_by_where_symmetry_allows_them": {"Raman": "16Ag + 17Bg", "infrared": "18Au + 18Bu"}, "mean_electronic_permittivity": 2.76}, "structure": {"cell": {"a": 16.746, "b": 5.24, "c": 8.133, "beta": 115.98}, "sites": [["Sr", "4e", 0, 0.6796, 0.25], ["Sn", "4c", 0.25, 0.25, 0], ["P", "8f", 0.1416, 0.2383, 0.258], ["O", "8f", 0.0513, 0.2801, 0.1012], ["O", "8f", 0.1416, 0.0197, 0.8544], ["O", "8f", 0.1584, 0.459, 0.3983], ["O", "8f", 0.2209, 0.2297, 0.2127]], "relaxed_in": "r²SCAN", "starting_structure": "a measured one from the Crystallography Open Database"}, "ground_state": {"method": "r²SCAN", "program": "dft", "energy_above_hull_meV_per_atom": 0, "magnetic_order": "none"}, "notes_on_the_results": {"notes": ["In the vibration at 365 cm⁻¹, with the largest move of an atom taken as 0.1 Å, the first-order changes of length include 0.00 to +0.02 Å for P–O (1.51 to 1.56 Å long, and changing most at 1.53), +0.04 to +0.06 Å for Sn–O (2.00 to 2.07 Å long, and changing most at 2.06) and −0.07 to +0.03 Å for Sr–O (2.61 to 2.74 Å long, and changing most at 2.61).", "For the three strongest lines, the sites with at least 15% of the kinetic energy are: O3 (34%), O2 (21%), O1 (19%) and P (17%) in the Ag line at 365 cm⁻¹; P (43%) and O1 (40%) in the Ag line at 1199 cm⁻¹; P (30%), O1 (20%), O4 (20%) and O3 (19%) in the Ag line at 538 cm⁻¹. An element's sites are numbered in the structure's order.", "A separate calculation of its harmonic spectrum, by frozen waves, found no imaginary mode at its own wavevectors."]}, "run_times": {"this_property": ["r²SCAN DFPT Γ-point phonons, permittivity and Born charges with their ground state (24 atoms, 36 k-points, further k-points of its own for the field's response): 44 s on 16 vCPUs (AMD EPYC).", "r²SCAN DFPT Raman tensors and χ⁽²⁾ with their ground state (24 atoms, 18 k-points, 48-point k-mesh for the density and further k-points of its own for the field's response): 56 s on 16 vCPUs (AMD EPYC).", "Together these used 27 vCPU-minutes."]}}